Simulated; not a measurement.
{"formula": "NaSb", "space_group": "P2_1/c", "property": "relaxed structure and ground state", "method": {"name": "MS2", "program": "VASP 6.6.1", "in_general": "The crystal is relaxed with density functional theory in VASP, a plane-wave PAW code, using MS2, a meta-GGA functional, with spin. DFT starts from a learned potential's guess (PET-MAD or PET-OMat) where that lies near the starting structure, and from the starting structure too where the guess goes far. A few collinear magnetic orders are tried wherever a moment survives, and the relaxation keeps the starting symmetry unless such an order lowers it. All this is at 0 K, for perfectly ordered crystals, without zero-point energy, spin–orbit coupling, a Hubbard U or long-range dispersion forces. VASP gives the energies, forces and stresses, and our own optimiser moves the atoms and the cell, with the stress corrected for the finite cutoff. In our tests, runs on one structure settled in states up to 0.17 eV per atom apart, and volumes were up to 8% too small."}, "structure": {"cell": {"a": 6.779, "b": 6.3, "c": 12.459, "beta": 117.99}, "sites": [["Na", "4e", 0.23, 0.1014, 0.3256], ["Na", "4e", 0.2329, 0.6598, 0.5382], ["Sb", "4e", 0.2866, 0.1576, 0.6022], ["Sb", "4e", 0.3079, 0.6, 0.2963]], "relaxed_in": "MS2", "starting_structure": "a measured one from the Crystallography Open Database", "before_relaxation": {"space_group": "P2_1/c", "cell": {"a": 6.8, "b": 6.34, "c": 12.48, "beta": 117.6}, "sites": [["Na", "4e", 0.2108, 0.1108, 0.3251], ["Na", "4e", 0.2179, 0.6725, 0.5409], ["Sb", "4e", 0.2932, 0.1599, 0.6051], ["Sb", "4e", 0.3076, 0.6006, 0.2954]]}}, "values": {"volume_Å3_per_atom": 29.37, "density_g_per_cm3": 4.09, "formation_energy_eV_per_atom": -0.336, "band_gap_eV": 0.65, "least_direct_gap_eV": 0.82, "magnetic_order": "none"}, "measured": ["Measured at an unlisted temperature: a = 6.800 Å, b = 6.340 Å, c = 12.480 Å and β = 117.60° (Wyckoff, Crystal Structures, volume 1, 1963; COD 9008950). The relaxed volume is 1.5% smaller. In the measured cell, the relaxed fractional coordinates put every atom within 0.15 Å of its measured place."], "notes_on_the_results": {"notes": ["Relaxed NaSb: space group P2_1/c, 16 atoms in the primitive cell, 29.37 Å³ per atom, 4.09 g/cm³", "Neighbours: Na1 has 6 Sb at 3.23 to 3.38 Å and 3 Na (1 at 3.55, 1 at 3.83 and 1 at 3.95 Å). Na2 has 6 Sb at 3.21 to 3.37 Å and 4 Na at 3.48 to 3.95 Å. Sb1 has 2 Sb at 2.86 and 2.87 Å (106° apart) and 6 Na at 3.21 to 3.38 Å. Sb2 has 2 Sb at 2.86 and 2.87 Å (109° apart) and 6 Na at 3.23 to 3.37 Å.", "DFT ends in this structure both from the starting structure and from a learned potential's guess.", "Formation energy: −0.336 eV per atom, from bcc Na (space group Im-3m) and rhombohedral Sb (space group R-3m).", "Magnetism: no moments survive from a start with parallel spins.", "Band gap (MS2): 0.65 eV, indirect, from a point near k = (0.5, 0.4, 0) to a point near k = (0.27, 0, −0.02). The least direct gap is 0.82 eV, at a point near k = (0.5, 0.4, 0). Here k is in the reciprocal axes of the conventional cell."]}, "run_times": {"this_calculation": ["VASP, MS2 single point, 2 runs (16 atoms, 12 k-points, spin-polarised, light settings): 6.7 to 7.2 min each on 4 vCPUs (AMD EPYC).", "VASP, MS2 single point (16 atoms, 48 k-points): 4.7 min on 16 vCPUs (AMD EPYC).", "The learned potential PET-OMat, finite-difference Hessian to precondition DFT's relaxation, 2 runs (16 atoms): 11 s each on 4 vCPUs (AMD EPYC).", "VASP, MS2 relaxation, 2 runs (16 atoms): 15 min (24 k-points, 8 steps) and 22 min (12 k-points, 10 steps) on 16 vCPUs (AMD EPYC).", "VASP, MS2 single point with band energies (16 atoms, 48 k-points, bands at 203 k-points): 33 min on 16 vCPUs (Intel Xeon).", "Together these used 21 vCPU-hours."]}}